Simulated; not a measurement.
{"formula": "Cd2Ge2AsP3", "space_group": "C2", "property": "Seebeck coefficient against doping and temperature", "of": {"carriers": "electrons"}, "method": {"name": "Boltzmann equation at a constant relaxation time, on HSE06's bands with spin–orbit coupling, as our own script fitted them to its levels and r²SCAN's", "program": "The DFT code and BoltzTraP2 26.3.1", "known_error": "In our tests on 16 doped crystals with gaps under 1 eV in r²SCAN, it missed 66 measured coefficients by 20 μV/K in the median, and nine in ten by under 70."}, "notes": ["BoltzTraP2 interpolated the bands from 384 k-points that symmetry leaves distinct, and misses further points near the edges by about 1 meV.", "Each mass is that of one parabolic band with as many electrons and the same conductivity or Seebeck coefficient.", "The values without an axis are for grains of all orientations side by side. In so low a symmetry the axes are the conductivity's principal ones, which are found anew at each doping and temperature.", "While one sign of carrier conducts, the coefficient depends on how the relaxation time changes with energy, and not on its length. The second set of values has scattering in proportion to the density of states, which in doped crystals missed measurements by more, nearly always falling short, and sometimes had the wrong sign.", "Doping only moves the Fermi level in the static crystal's bands, which is crude at 10²¹ per cm³. Phonon drag and polarons are left out, and whether the crystal can be so doped or so heated isn't calculated."], "caution": "Some of these results are doubtful; see the notes after them.", "values": {"net_doping_per_cm3": [1e+18, 1e+19, 1e+20, 1e+21], "seebeck_coefficient_microvolt_per_K": {"300 K": [-198, -63, -64, null], "600 K": [-290, -131, -118, null], "900 K": [-387, -222, -171, null]}, "seebeck_coefficient_with_scattering_by_density_of_states_microvolt_per_K": {"300 K": [-150, -27, 59, null], "600 K": [-227, -63, 51, null], "900 K": [-287, -108, 21, null]}, "seebeck_coefficient_by_axis_microvolt_per_K": {"best conducting": {"300 K": [-197, -63, -63, null], "600 K": [-289, -129, -115, null], "900 K": [-382, -217, -166, null]}, "second": {"300 K": [-198, -63, -65, null], "600 K": [-291, -131, -121, null], "900 K": [-389, -225, -175, null]}, "third": {"300 K": [-198, -63, -62, null], "600 K": [-292, -132, -119, null], "900 K": [-390, -227, -173, null]}}, "conductivity_over_relaxation_time_1e18_per_ohm_m_s": {"300 K": [0.28, 2.3, 13, null], "600 K": [0.25, 2.1, 12, null], "900 K": [0.2, 1.8, 11, null]}, "conductivity_over_relaxation_time_by_axis_1e18_per_ohm_m_s": {"best conducting": {"300 K": [0.31, 2.5, 14, null], "600 K": [0.27, 2.3, 13, null], "900 K": [0.22, 1.9, 12, null]}, "second": {"300 K": [0.27, 2.2, 13, null], "600 K": [0.24, 2.1, 12, null], "900 K": [0.19, 1.7, 11, null]}, "third": {"300 K": [0.26, 2.2, 12, null], "600 K": [0.23, 2.0, 12, null], "900 K": [0.19, 1.7, 11, null]}}, "undoped_seebeck_coefficient_microvolt_per_K": {"900 K": -454}, "undoped_seebeck_coefficient_with_scattering_by_density_of_states_microvolt_per_K": {"900 K": -744}, "undoped_seebeck_coefficient_by_axis_microvolt_per_K": {"best conducting": {"900 K": -424}, "second": {"900 K": -457}, "third": {"900 K": -487}}, "undoped_conductivity_over_relaxation_time_1e18_per_ohm_m_s": {"900 K": 0.00085}, "undoped_conductivity_over_relaxation_time_by_axis_1e18_per_ohm_m_s": {"best conducting": {"900 K": 0.00094}, "second": {"900 K": 0.00082}, "third": {"900 K": 0.00079}}, "undoped_carriers_of_each_sign_per_cm3": {"900 K": 3300000000000000.0}, "fermi_level_above_the_conduction_band_bottom_eV": {"300 K": [0.02, 0.16, 0.43, null], "600 K": [-0.04, 0.14, 0.39, null], "900 K": [-0.13, 0.08, 0.33, null]}, "conductivity_mass_in_electron_masses": {"300 K": [0.1, 0.12, 0.21, null], "600 K": [0.11, 0.13, 0.23, null], "900 K": [0.14, 0.16, 0.25, null]}, "seebeck_mass_in_electron_masses": {"300 K": [0.094, 0.1, 0.47, null], "600 K": [0.1, 0.12, 0.48, null], "900 K": [0.15, 0.18, 0.53, null]}, "highest_power_factor_over_relaxation_time_1e10_W_per_m_K2_s": {"300 K": 9.0, "600 K": 34, "900 K": 67}, "doping_at_that_power_factor_per_cm3": {"300 K": 2e+20, "600 K": 3e+20, "900 K": 4e+20}, "seebeck_coefficient_at_that_power_factor_microvolt_per_K": {"300 K": -63, "600 K": -112, "900 K": -142}, "with_a_coefficient_of_at_least_100_microvolt_per_K": {"highest_power_factor_over_relaxation_time_1e10_W_per_m_K2_s": {"300 K": 1.2}, "doping_at_that_power_factor_per_cm3": {"300 K": 2e+18}, "seebeck_coefficient_at_that_power_factor_microvolt_per_K": {"300 K": -140}}, "gap_of_these_bands_eV": 1.34}, "structure": {"cell": {"a": 12.357, "b": 5.797, "c": 5.834, "beta": 117.71}, "sites": [["Cd", "4c", 0.1293, 0, 0.8706], ["Ge", "4c", 0.1266, 0.4874, 0.3812], ["As", "2a", 0, 0.7151, 0], ["P", "2b", 0, 0.2738, 0.5], ["P", "4c", 0.2495, 0.2395, 0.2846]], "relaxed_in": "r²SCAN", "starting_structure": "a calculated one from the Open Quantum Materials Database"}, "ground_state": {"method": "r²SCAN", "program": "dft", "energy_above_hull_meV_per_atom": 3, "magnetic_order": "none"}, "notes_on_the_results": {"notes": ["The bands are r²SCAN's, corrected by a fit to HSE06's own levels at 41 k-points. Near the edges the fit misses a point that is left out of it by about 2 meV, on average.", "The bands have a gap of 1.34 eV, against a gap of 0.93 eV in r²SCAN with spin–orbit coupling.", "Within 0.3 eV of their bottom, the conduction bands have minima at Γ (one valley).", "The undoped values hang on the gap, and the coefficient above all on the assumption that electrons and holes have the same relaxation time. At 900 K they hold only for a perfect crystal, since a real one's defects can outnumber so few carriers. At 300 and 600 K the gap is too wide for the sums to give them.", "A null Seebeck coefficient at one doping is where the Fermi level would lie over 0.5 eV beyond the gap, which wasn't calculated.", "The highest power factor is sought among the dopings of 10¹⁷ to 10²¹ per cm³ that give the coefficient the carriers' own sign, and leave the Fermi level within 0.5 eV of the gap. At 300, 600 and 900 K it is still rising at one of those limits. At 300 K its coefficient is under 100 μV/K in size, so the carriers' own conduction of heat would leave a poor thermoelectric.", "The remaining notes are on the crystal's structure and ground state.", "At its size, the gap in r²SCAN is typically 20 to 40% too narrow, by our tests, and can be under half the real one."]}, "run_times": {"this_property": ["r²SCAN+SOC single point with band energies, 7 runs (8 atoms, 120 k-points): from 17 s (bands at 10 k-points) to 41 s (bands at 84 k-points) on 16 vCPUs (AMD EPYC), summing to 3.3 min.", "Gaussian-process model of a hybrid's correction to the bands, 3 runs: 1 to 2 s each on 4 vCPUs (AMD EPYC), summing to 4 s.", "HSE06+SOC single point with band energies, 2 runs (8 atoms, 3×3×3 k-mesh, light settings): 2.2 min (bands at 13 k-points) and 4.2 min (bands at 18 k-points) on 16 vCPUs (AMD EPYC).", "BoltzTraP2, band interpolation and Boltzmann transport (8 atoms, 14 bands, 384 irreducible k-points): 19 s on 4 vCPUs (AMD EPYC).", "BoltzTraP2, band interpolation and search for valleys (8 atoms, 14 bands, 384 irreducible k-points): 18 s on 4 vCPUs (AMD EPYC).", "Together these used 2.6 vCPU-hours."]}}